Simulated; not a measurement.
{"formula": "InAlS3", "space_group": "Cmc2_1", "property": "Bader charges", "method": {"name": "r²SCAN+rVV10, with Bader's analysis of the density", "program": "our DFT code", "known_error": "In our tests on over 100 crystals, our DFT code's and VASP's mean charges of an element differed by 0.01 e in the median, and by about 0.3 e at most, in perchlorates, where our DFT code's match a calculation with all the electrons."}, "notes": ["Sites are numbered by element in the order of the structure's list, and are given only where an element's atoms differ by 0.05 e or more.", "A Bader charge is not an oxidation state: in a salt it's usually smaller, and in an alloy it also counts how the atoms share the space.", "Our own script averages the atoms' charges, and gives any maximum of the density on a bond between two like atoms of a non-metal or metalloid to those atoms.", "The remaining notes are on the crystal's structure and ground state.", "The gap in r²SCAN+rVV10 is typically 20 to 30% too narrow, by our tests."], "structure": {"cell": {"a": 3.763, "b": 19.274, "c": 6.139}, "sites": [["In", "4a", 0, 0.1665, 0], ["Al", "4a", 0, 0.3857, 0.0603], ["S", "4a", 0, 0.065, 0.7016], ["S", "4a", 0, 0.2808, 0.2391], ["S", "4a", 0, 0.3949, 0.6996]], "relaxed_in": "r²SCAN+rVV10", "starting_structure": "a calculated one from the Alexandria database"}, "values": {"mean_charges_e": {"In": 1.47, "Al": 2.34, "S": -1.27}, "charges_of_unlike_sites_e": {"S1": -1.39, "S2": -1.22, "S3": -1.19}, "mean_basin_volumes_Å3": {"In": 14.9, "Al": 5.4, "S": 30.3}}, "ground_state": {"method": "r²SCAN+rVV10", "program": "our DFT code", "energy_above_hull_meV_per_atom": 3, "magnetic_order": "none"}, "run_times": {"this_property": ["Our DFT code, r²SCAN+rVV10 single point with Bader charges (10 atoms, 200 k-points): 24 s on 4 vCPUs (AMD EPYC)."]}}